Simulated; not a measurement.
{"formula": "ScNbRu2", "space_group": "P4/mmm", "property": "plasma frequency and Fermi velocity", "method": {"name": "r²SCAN", "program": "The DFT code and BoltzTraP2 26.3.1", "known_error": "In our tests on 28 metals, its plasma frequencies missed the measured ones by 13% in the median and were mostly too high, most of all in the magnets Fe and FeSn, at 1.7 and 2.6 times the measured."}, "notes": ["BoltzTraP2 interpolated the bands from 1800 irreducible k-points. The sums over the Fermi surface are at 300 K, without spin–orbit coupling. The plasma frequency is Drude's, unscreened. All electrons are taken to have one mean free path λ, which isn't calculated. Correlations that make electrons heavier are left out."], "values": {"plasma_frequency_eV": 3.85, "rms_fermi_velocity_1e5_m_per_s": 6.26, "resistivity_times_mean_free_path_1e-16_ohm_m2": 21.9, "lowest_plasma_frequency_eV": 3.38, "highest_plasma_frequency_eV": 4.06, "resistivity_times_mean_free_path_along_best_axis_1e-16_ohm_m2": 20.2, "resistivity_times_mean_free_path_along_worst_axis_1e-16_ohm_m2": 26.5}, "structure": {"cell": {"a": 3.169, "c": 6.392}, "sites": [["Sc", "1a", 0, 0, 0], ["Nb", "1b", 0, 0, 0.5], ["Ru", "2h", 0.5, 0.5, 0.2612]], "relaxed_in": "r²SCAN", "starting_structure": "a calculated one from the Open Quantum Materials Database"}, "ground_state": {"method": "r²SCAN", "program": "dft", "energy_above_hull_meV_per_atom": 9, "magnetic_order": "none"}, "notes_on_the_results": {"notes": ["The plasma frequency is 4.06 eV in the ab plane and 3.38 along c, with a root mean square of 3.85. On their own k-mesh, these sums have 0.23 states per eV and atom at the Fermi level.", "The resistivity times λ is 20.2 × 10⁻¹⁶ Ω m² in the ab plane and 26.5 along c, with a harmonic mean of 21.9.", "The remaining notes are on the crystal's structure and ground state.", "The crystal lies 9 meV per atom above another structure of this formula, one from the Materials Project in space group Fm-3m."]}, "run_times": {"this_property": ["r²SCAN single point with band energies, 6 runs (4 atoms, 648 k-points): from 9 s (bands at 126 k-points) to 16 s (bands at 720 k-points) on 4 vCPUs (AMD EPYC), summing to 72 s.", "r²SCAN single point with band energies (4 atoms, 648 k-points, bands at 1,800 k-points): 9 s on 16 vCPUs (AMD EPYC).", "BoltzTraP2, band interpolation and Boltzmann transport, 4 runs (4 atoms, 5 bands): from 7 s (126 irreducible k-points) to 23 s (1,800 irreducible k-points) on 4 vCPUs (Intel Xeon), summing to 53 s.", "Together these used 11 vCPU-minutes."]}}